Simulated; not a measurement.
{"material": "amorphous SiO₂/largely crystalline HfO₂ with an oxide layer of 50% Lu and 50% Nd", "family": "dipole layers between amorphous silica and largely crystalline hafnia", "design": {"dopant": "Lu", "codopant": "Nd", "share": 50}, "added_cations_1e14_per_cm2": {"Lu": 3.63, "Nd": 3.63}, "method": "Learned potentials made this structure. NEP89 quenched the two films, and PET-MAD relaxed them, and then, with every mass set to 25 u, melted the middle of the stack at 5000 K, held it at 3200 K for 4.5 ps, cooled it to 1400 K in 9 ps and then to 100 K, and relaxed it. r²SCAN in our DFT code at 500 eV (PAW, Γ point, dipole correction) then relaxed it for up to 12 steps, towards 0.12 eV/Å. Atoms tagged 0 stayed where the potentials put them, and those tagged 2 moved as one body. The undoped stacks' and crystalline oxides' values were calculated beforehand in our DFT code, with the same PAW files. A threshold shift is the vacuum step of a blank, which is the same stack with a layer of HfO₂, less this stack's. The learned potential is poor for open 4f shells, so it melted La in place of Nd, and only the DFT relaxation tells the two apart. There Nd is trivalent, with its 4f electrons held in the core, so their levels are left out of the gap.", "check_against_measurements": "This method missed its check: for six elements, differences between mean shifts were 0.32 V off, where 0.25 was allowed and predicting no change gives 0.44. That supports a large change's direction, and not its size. The other quantities are unchecked. No measured shift was compared for Lu. No measured shift was compared for Nd.", "limits": "There is no silicon channel, gate metal or fixed charge, and the layer was put at the interface by hand. The potentials have no explicit long-range electrostatics. PET-MAD's energies favour large dipoles more than r²SCAN's do, so it probably exaggerates differences between layers. The slab's free faces can set its gap. The melt's height is fixed by an assumed volume for each oxide, which the added thickness mostly repeats.", "note": "This is one small glass. Its step scatters from glass to glass by 0.6 to 1.2 V, depending on the layer, so only the mean of many is a prediction. A state's shares are as our DFT code divides it among the atoms, and another division would give other shares.", "caution": "Some of these results are doubtful; see the notes after them.", "zero_of_the_shifts": "The blank only adds HfO₂ to HfO₂, which should shift nothing, yet its vacuum step lies 0.26 ± 0.05 V from that of the stack with no layer, for an unknown cause. So the zero of these shifts is unsure by about that much, and those from the blank were mostly more negative than the measured ones.", "threshold_shift_of_all_cells_V": {"mean": -0.295, "standard_error": 0.064, "cells": 128, "mean_from_the_stack_with_no_layer": -0.03}, "r2SCAN": {"vacuum_step_hafnia_less_silica_eV": -2.1, "slab_gap_eV": 4.207, "highest_filled_state_shares": {"O": 0.95, "Si": 0.02, "Hf": 0.0, "Nd": 0.01, "Lu": 0.01}, "lowest_empty_state_shares": {"O": 0.4, "Si": 0.0, "Hf": 0.6, "Nd": 0.0, "Lu": 0.0}, "threshold_shift_V": 1.353, "largest_force_left_eV_per_angstrom": 0.063, "dopants": {"Lu": {"effective_coordination_number": 5.01, "oxygen_bond_angstrom": 2.178, "share_of_its_oxygens_on_Si": 0.58, "share_of_its_oxygens_on_Hf": 0.42}, "Nd": {"effective_coordination_number": 5.02, "oxygen_bond_angstrom": 2.366, "share_of_its_oxygens_on_Si": 0.72, "share_of_its_oxygens_on_Hf": 0.33}}, "Si_O_Si_bridges": 38, "oxygens_on_one_Si": 20, "O_O_bonds": 0}, "structure_from_the_learned_potentials": {"cell_angstrom": [10.5, 10.5, 29.0], "elements": "O Si Si O Si Si O O O O O O O O Si Si O Si O O Si O Si O O O O O O O O O Si Si Si Si O Si O O O O O O O O O Si Si Si O O Si O Si Si Si O O Si O Si O O O O O O O O Si O O O O Hf O Hf Hf O O Hf O O Hf O O O O O O O O O Hf O O O O Hf Hf O Hf Hf Hf O O Hf O Hf O O Hf Hf Hf O Hf O Hf Hf O Hf O O O O O O O O O O O O Hf O O Hf O O Hf Hf O O O Nd Nd O O O Lu Lu O O O O Lu Nd O O O Lu Nd O", "tags": "00111101010010011110101010000111100000111001111110000100010111100000100121211221211121122222111212121221122221222221121211111112212111122221121211111111111111111111", "positions_angstrom": [[3.792, 8.636, 7.712], [7.759, 6.128, 5.979], [9.882, 1.262, 9.552], [7.848, 0.098, 12.702], [10.5, 8.78, 8.991], [0.914, 8.392, 11.783], [2.529, 9.743, 5.783], [3.885, 5.112, 9.884], [0.84, 8.974, 7.586], [9.581, 7.402, 9.032], [9.82, 1.981, 8.115], [0.315, 0.647, 6.095], [1.096, 8.594, 10.161], [5.934, 2.507, 5.689], [5.158, 8.145, 8.453], [8.404, 0.093, 14.269], [0.067, 3.467, 14.156], [3.166, 1.173, 9.215], [2.305, 3.979, 12.107], [5.305, 6.587, 8.071], [2.606, 6.459, 15.801], [7.894, 6.068, 7.59], [6.127, 4.676, 12.478], [7.062, 10.428, 5.643], [6.528, 3.114, 9.601], [6.581, 5.103, 5.531], [7.075, 1.338, 7.841], [5.059, 8.904, 5.406], [7.426, 7.683, 5.57], [5.157, 8.258, 10.016], [10.178, 7.348, 12.026], [6.297, 0.701, 10.49], [7.901, 3.523, 10.372], [0.003, 4.905, 6.118], [1.467, 10.311, 6.868], [2.9, 5.617, 5.912], [6.392, 8.9, 7.711], [5.436, 4.038, 5.996], [4.752, 3.901, 11.93], [6.244, 6.241, 12.195], [8.8, 2.166, 10.438], [0.161, 3.307, 5.965], [8.515, 2.015, 5.792], [7.459, 3.926, 11.885], [0.681, 9.804, 12.51], [0.721, 1.447, 10.38], [3.23, 0.103, 10.418], [9.895, 2.543, 15.304], [6.091, 1.599, 9.107], [7.073, 1.446, 6.222], [10.377, 5.223, 7.717], [4.625, 1.343, 8.42], [3.629, 8.592, 6.076], [8.701, 4.847, 9.773], [6.535, 8.962, 6.072], [9.963, 1.967, 6.495], [4.356, 5.309, 8.336], [2.678, 5.089, 14.925], [9.2, 5.596, 5.397], [3.441, 3.922, 10.912], [5.578, 1.524, 13.027], [6.285, 0.401, 12.111], [9.597, 10.129, 9.322], [1.372, 5.433, 5.444], [4.016, 4.548, 5.325], [2.956, 5.472, 7.538], [5.168, 4.098, 7.612], [2.117, 0.875, 7.942], [9.626, 1.171, 14.38], [3.246, 7.139, 5.504], [9.157, 5.873, 8.57], [3.109, 2.648, 9.981], [4.346, 7.511, 23.675], [4.344, 9.725, 20.022], [0.849, 10.325, 23.63], [6.216, 10.481, 19.548], [0.772, 6.362, 19.325], [0.848, 3.705, 22.14], [4.349, 8.957, 22.153], [4.164, 10.01, 16.016], [6.1, 5.12, 21.658], [4.39, 2.991, 17.963], [2.914, 6.489, 17.419], [5.582, 9.48, 12.502], [4.348, 3.704, 22.142], [8.734, 6.151, 13.992], [7.779, 3.945, 20.018], [6.1, 10.37, 21.668], [0.847, 5.071, 23.615], [7.846, 10.324, 23.629], [7.85, 5.072, 23.615], [2.598, 5.119, 21.659], [7.876, 6.406, 19.376], [8.812, 6.94, 16.742], [10.13, 8.35, 15.983], [7.846, 2.267, 23.671], [2.804, 1.5, 14.423], [7.846, 7.512, 23.674], [5.707, 1.641, 18.578], [6.097, 6.367, 23.245], [7.645, 7.918, 18.074], [4.346, 2.265, 23.673], [0.848, 8.958, 22.155], [0.97, 2.803, 18.334], [6.008, 5.372, 19.548], [2.599, 2.59, 21.858], [9.598, 7.844, 21.863], [7.848, 8.958, 22.154], [9.597, 10.371, 21.673], [4.341, 8.197, 17.189], [6.097, 7.844, 21.862], [2.597, 10.371, 21.671], [9.597, 6.365, 23.245], [9.596, 1.123, 23.254], [2.598, 6.366, 23.245], [0.864, 9.167, 20.068], [9.667, 5.259, 19.605], [0.848, 2.267, 23.67], [9.626, 10.183, 19.526], [6.097, 1.119, 23.252], [0.933, 9.815, 15.811], [2.405, 0.481, 16.162], [5.869, 4.399, 14.072], [4.405, 3.977, 19.91], [0.878, 3.902, 20.069], [4.409, 6.592, 19.51], [3.774, 7.507, 15.392], [9.597, 2.592, 21.859], [4.352, 10.323, 23.627], [6.083, 9.289, 17.956], [4.349, 5.07, 23.615], [2.562, 4.032, 18.031], [0.57, 2.118, 16.409], [2.691, 9.231, 17.899], [2.618, 5.582, 19.39], [9.599, 5.119, 21.658], [6.096, 2.591, 21.859], [7.846, 3.706, 22.141], [2.598, 7.845, 21.863], [2.812, 1.447, 18.05], [2.447, 10.309, 19.492], [2.598, 1.122, 23.253], [7.826, 9.073, 19.981], [0.848, 7.511, 23.674], [6.108, 4.215, 17.847], [0.594, 5.602, 13.387], [1.04, 1.506, 12.568], [9.358, 9.205, 17.744], [1.046, 6.955, 15.467], [8.523, 3.084, 15.994], [3.813, 3.523, 14.069], [5.353, 0.898, 15.021], [9.718, 3.865, 18.154], [7.309, 0.415, 15.374], [8.133, 1.011, 19.253], [8.93, 9.05, 14.513], [3.866, 8.896, 11.407], [7.926, 7.708, 12.505], [6.1, 6.904, 17.195], [0.61, 1.071, 19.269], [4.609, 2.663, 15.997], [7.77, 2.774, 18.196], [7.417, 5.306, 15.654], [2.282, 7.664, 12.27]]}, "structure_after_r2SCAN": {"cell_angstrom": [10.5, 10.5, 29.0], "elements": "O Si Si O Si Si O O O O O O O O Si Si O Si O O Si O Si O O O O O O O O O Si Si Si Si O Si O O O O O O O O O Si Si Si O O Si O Si Si Si O O Si O Si O O O O O O O O Si O O O O Hf O Hf Hf O O Hf O O Hf O O O O O O O O O Hf O O O O Hf Hf O Hf Hf Hf O O Hf O Hf O O Hf Hf Hf O Hf O Hf Hf O Hf O O O O O O O O O O O O Hf O O Hf O O Hf Hf O O O Nd Nd O O O Lu Lu O O O O Lu Nd O O O Lu Nd O", "tags": "00111101010010011110101010000111100000111001111110000100010111100000100121211221211121122222111212121221122221222221121211111112212111122221121211111111111111111111", "positions_angstrom": [[3.792, 8.636, 7.712], [7.759, 6.128, 5.979], [9.896, 1.246, 9.538], [7.848, -0.134, 12.468], [10.529, 8.76, 8.984], [1.075, 8.209, 11.674], [2.529, 9.743, 5.783], [3.868, 5.2, 9.875], [0.84, 8.974, 7.586], [9.575, 7.4, 9.058], [9.82, 1.981, 8.115], [0.315, 0.647, 6.095], [1.2, 8.53, 10.073], [5.934, 2.507, 5.689], [5.158, 8.145, 8.453], [8.484, -0.077, 14.002], [0.172, 3.285, 13.776], [3.158, 1.216, 9.189], [2.397, 3.871, 12.026], [5.305, 6.587, 8.071], [2.77, 6.322, 15.453], [7.894, 6.068, 7.59], [6.205, 4.736, 12.325], [7.062, 10.428, 5.643], [6.537, 3.103, 9.6], [6.581, 5.103, 5.531], [7.075, 1.338, 7.841], [5.059, 8.904, 5.406], [7.426, 7.683, 5.57], [5.154, 8.352, 10.015], [10.352, 7.157, 11.852], [6.302, 0.637, 10.39], [7.934, 3.488, 10.343], [0.003, 4.905, 6.118], [1.467, 10.311, 6.868], [2.9, 5.617, 5.912], [6.392, 8.9, 7.711], [5.436, 4.038, 5.996], [4.853, 3.922, 11.768], [6.379, 6.269, 11.938], [8.792, 2.111, 10.422], [0.161, 3.307, 5.965], [8.515, 2.015, 5.792], [7.539, 3.916, 11.854], [0.963, 9.605, 12.446], [0.755, 1.471, 10.309], [3.205, 0.238, 10.479], [9.959, 2.406, 14.922], [6.086, 1.606, 9.074], [7.073, 1.446, 6.222], [10.377, 5.223, 7.717], [4.625, 1.343, 8.42], [3.629, 8.592, 6.076], [8.722, 4.821, 9.749], [6.535, 8.962, 6.072], [9.963, 1.967, 6.495], [4.356, 5.309, 8.336], [2.813, 4.923, 14.644], [9.2, 5.596, 5.397], [3.494, 3.937, 10.814], [5.884, 1.733, 12.889], [6.332, 0.47, 11.995], [9.637, 10.104, 9.351], [1.372, 5.433, 5.444], [4.016, 4.548, 5.325], [2.956, 5.472, 7.538], [5.168, 4.098, 7.612], [2.117, 0.875, 7.942], [9.697, 1.014, 14.026], [3.246, 7.139, 5.504], [9.157, 5.873, 8.57], [3.122, 2.744, 9.813], [4.469, 7.517, 23.238], [4.468, 9.639, 19.6], [0.971, 10.331, 23.193], [6.335, 10.394, 19.121], [0.874, 6.33, 18.92], [0.971, 3.711, 21.703], [4.471, 8.963, 21.716], [4.246, 9.793, 15.75], [6.223, 5.126, 21.222], [4.5, 2.895, 17.574], [2.951, 6.375, 17.075], [5.374, 9.792, 12.64], [4.47, 3.71, 21.706], [8.914, 6.039, 13.802], [7.898, 3.905, 19.578], [6.223, 10.376, 21.232], [0.97, 5.077, 23.178], [7.968, 10.33, 23.193], [7.973, 5.078, 23.178], [2.721, 5.125, 21.222], [8.015, 6.389, 19.116], [8.988, 6.767, 16.51], [10.27, 8.16, 15.631], [7.968, 2.273, 23.234], [2.975, 1.287, 14.117], [7.968, 7.518, 23.237], [5.785, 1.572, 18.271], [6.22, 6.373, 22.808], [7.819, 7.841, 17.763], [4.468, 2.271, 23.236], [0.971, 8.964, 21.719], [1.062, 2.748, 17.898], [6.112, 5.388, 19.03], [2.721, 2.596, 21.421], [9.721, 7.85, 21.427], [7.97, 8.964, 21.717], [9.719, 10.377, 21.237], [4.44, 8.011, 16.99], [6.22, 7.85, 21.426], [2.72, 10.377, 21.234], [9.72, 6.371, 22.808], [9.719, 1.129, 22.818], [2.72, 6.372, 22.808], [0.973, 9.134, 19.656], [9.774, 5.228, 19.159], [0.97, 2.273, 23.233], [9.762, 10.143, 19.089], [6.22, 1.125, 22.815], [1.031, 9.652, 15.512], [2.529, 0.285, 15.846], [5.923, 4.546, 13.921], [4.515, 4.0, 19.473], [1.004, 3.878, 19.63], [4.467, 6.613, 19.051], [4.011, 7.311, 15.141], [9.719, 2.598, 21.423], [4.474, 10.329, 23.19], [6.214, 9.149, 17.564], [4.471, 5.076, 23.179], [2.673, 3.923, 17.608], [0.607, 1.987, 16.039], [2.769, 9.09, 17.576], [2.698, 5.496, 18.982], [9.721, 5.125, 21.221], [6.218, 2.597, 21.422], [7.969, 3.712, 21.704], [2.721, 7.851, 21.426], [2.92, 1.342, 17.664], [2.561, 10.257, 19.094], [2.72, 1.128, 22.816], [7.969, 9.033, 19.575], [0.97, 7.517, 23.237], [6.219, 4.1, 17.41], [0.812, 5.417, 13.148], [1.225, 1.335, 12.434], [9.504, 9.103, 17.354], [1.226, 6.828, 15.071], [8.594, 2.977, 15.592], [4.024, 3.362, 13.826], [5.445, 0.607, 14.675], [9.82, 3.821, 17.718], [7.425, 0.232, 15.141], [8.239, 0.922, 18.798], [9.034, 8.89, 14.212], [3.842, 8.957, 11.415], [8.175, 7.544, 12.315], [6.26, 6.666, 17.099], [0.721, 1.034, 18.867], [4.774, 2.449, 15.668], [7.871, 2.696, 17.808], [7.599, 5.154, 15.401], [2.418, 7.416, 12.114]]}, "notes_on_the_results": {"known_limit": "Where our DFT code holds a lanthanide's 4f shell in the core, it uses pslibrary's PAW files with an added f projector. That projector was set by agreement with VASP, so a repeat in VASP isn't wholly independent. "}, "run_times": ["melt and quench of 2 cells with the learned potential PET-MAD, 64 runs (164 atoms): 2,451 to 6,297 s each on 4 vCPUs (AMD EPYC, Intel Xeon).", "r²SCAN relaxation in our DFT code, 128 runs (164 atoms): 128 to 1,250 s each on 16 vCPUs (AMD EPYC, Intel Xeon).", "HSE06 single point in our DFT code, 4 runs (164 atoms): 422 to 1,020 s each on 16 vCPUs (AMD EPYC, Intel Xeon)."]}